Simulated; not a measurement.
{"formula": "CdCr2Se4", "space_group": "Fd-3m", "property": "magnetic ordering temperature, exchange couplings and magnons", "method": {"name": "r²SCAN fit to collinear orders' energies, with a classical Monte Carlo", "program": "The DFT code and UppASD 6.0.2", "known_error": "On insulators in our tests, it came within a quarter of the measured ordering temperature for 8 of 17, and was mostly too high."}, "notes": ["The couplings are from the energies of collinear orders, with the relaxed crystal held. 10 runs were made, in cells of up to 28 atoms. The k-meshes have 32 to 64 points.", "The magnons are from linear spin-wave theory without anisotropy.", "The Curie–Weiss temperature is much rougher than an ordering temperature, and can have the wrong sign where couplings compete.", "A coupling's neighbours are the number of such pairs that an atom of its first site has, on average.", "With the same couplings, quantum spins S would have mean-field and Curie–Weiss temperatures (S + 1)/S times as large as these classical ones.", "For Cr, Mn, Fe and Ni, r²SCAN's couplings are about 1.2 to 2.2 times too strong (judging by Alaei et al., arXiv:2504.15764). Classical spins order too low, which partly hides that in the temperature.", "The remaining notes are on the crystal's structure and ground state.", "r²SCAN can choose the wrong magnetic order, or give one to a crystal that really has none."], "caution": "The crystal's structure or ground state is in some doubt; see the notes after the results.", "structure": {"origin_choice": 2, "cell": {"a": 10.81}, "sites": [["Cd", "8a", 0.125, 0.125, 0.125], ["Cr", "16d", 0.5, 0.5, 0.5], ["Se", "32e", 0.2646, 0.2646, 0.2646]], "relaxed_in": "r²SCAN", "starting_structure": "a measured one from the Crystallography Open Database"}, "values": {"curie_temperature_K": 169, "mean_field_temperature_K": 298, "curie_weiss_temperature_K": 298, "model_keeps_the_order": true, "magnon_bandwidth_meV": 78, "spin_wave_stiffness_meV_Å2": 77, "exchange_stiffness_pJ_per_m": 1.2, "mean_spins_with_what_they_induce_μB": {"Cr": 3.0}, "chief_couplings": [{"pair": "Cr–Cr", "distance_Å": 3.82, "neighbours": 6, "J_meV": 14.4}, {"pair": "Cr–Cr", "distance_Å": 6.62, "neighbours": 12, "J_meV": 0.13}, {"pair": "Cr–Cr", "distance_Å": 7.64, "neighbours": 6, "J_meV": -1.2}, {"pair": "Cr–Cr", "distance_Å": 7.64, "neighbours": 6, "J_meV": -0.6}]}, "measured": ["The measured magnetic order is ferromagnetic, by SQUID magnetometry, on a polycrystal, at low temperature (Hejtmánek et al., arXiv:2603.00358, 2026).", "The measured Curie temperature is 130 K (quoted by Rudolf et al., arXiv:cond-mat/0701080, 2007).", "The measured Weiss temperature is 184 K, from the magnetic susceptibility (quoted by Rudolf et al., arXiv:cond-mat/0701080, 2007).", "The measured spin-wave stiffness is 33.5 meV Å², from 0.35 to 5 K, from the magnons' heat capacity, on a polycrystal (Hejtmánek et al., Langmuir, 2026).", "A real order can be non-collinear, or repeat over a longer distance than any of the few arrangements that are calculated.", "A measured Weiss temperature is the intercept of a fit, and depends on the range that is fitted and on the crystal field as well as on the exchange.", "Measured: Curie temperature 127.67 K.", "Measured: Curie temperature 130 K (spinel).", "Measured: Curie temperature 129 K.", "Measured: Curie-Weiss temperature 204 K.", "Measured: Curie-Weiss temperature 210 K (spinel)."], "ground_state": {"method": "r²SCAN", "program": "dft", "energy_above_hull_meV_per_atom": 0, "magnetic_order": "ferromagnetic"}, "notes_on_the_results": {"notes": ["They are fitted to E = −Σ J e·e over pairs of unit vectors, so a positive J favours parallel spins. There are 4 couplings, out to 7.6 Å, which take in those of longer bonds. The fit misses the energies by 0.33 meV per spin, where those energies span 59 meV per spin.", "All of one atom's couplings add up to: Cr +77.1 meV.", "In the model this order is stable against every small turn, so no spiral, canting or other order lies lower.", "The remaining notes are on the crystal's structure and ground state.", "Without a U, the gap in r²SCAN of a compound with moments on an open d shell can be several times too narrow."]}, "run_times": {"this_property": ["r²SCAN single point, 3 runs (14 atoms, 4×4×4 k-mesh, spin-polarised): 15 to 26 s each on 4 vCPUs (AMD EPYC), summing to 64 s.", "r²SCAN single point, 7 runs (28 atoms, spin-polarised): from 15 s to 36 s (both of those: 32 k-points) on 16 vCPUs (AMD EPYC), summing to 2.8 min.", "UppASD, classical Heisenberg Monte Carlo temperature scan with the model's ground state and spin waves (4 spins and 60 couplings per cell, supercells of some thousands of spins): 18 s on 16 vCPUs (AMD EPYC).", "Together these used 54 vCPU-minutes."]}}